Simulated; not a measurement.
{"formula": "Yb2Si2O7", "space_group": "C2/m", "property": "band gap", "method": {"name": "HSE06, without phonons or spin–orbit coupling", "program": "dft", "known_error": "We have no test on such magnets, and in our tests on 44 magnetic insulators of 3d metals HSE06 missed the measured gap by 0.7 eV on average."}, "notes": ["Whether the gap is direct is judged in the zone of the magnetic cell, which is twice as large as the crystal's primitive cell and folds its bands.", "Spin–orbit coupling, which is left out, splits a partly filled f shell, and may change this gap markedly.", "The remaining notes are on the crystal's structure and ground state.", "r²SCAN binds trivalent Yb too weakly, by about 0.6 eV for each Yb atom beyond its usual error, and divalent YbCl₂ by 0.4, in our tests against measurement. It also puts Yb's filled 4f levels too high, which narrows the gap of a compound of divalent Yb or closes it.", "r²SCAN can choose the wrong magnetic order, or give one to a crystal that really has none."], "caution": "The crystal's structure or ground state is in some doubt; see the notes after the results.", "values": {"band_gap_eV": 4.8, "gap_type": "direct", "least_direct_gap_eV": 4.8, "band_gap_with_spin_orbit_eV": null}, "structure": {"cell": {"a": 6.79, "b": 8.922, "c": 4.702, "beta": 102.25}, "sites": [["Yb", "4g", 0, 0.3084, 0], ["Si", "4i", 0.2182, 0, 0.4094], ["O", "2c", 0, 0, 0.5], ["O", "4i", 0.3836, 0, 0.7147], ["O", "8j", 0.2347, 0.1504, 0.2183]], "relaxed_in": "r²SCAN", "starting_structure": "a measured one from the Crystallography Open Database"}, "ground_state": {"method": "r²SCAN", "program": "dft", "energy_above_hull_meV_per_atom": 0, "band_gap_eV": 1.01, "band_gap_with_spin_orbit_eV": 0.73, "magnetic_order": "antiferromagnetic", "kind_of_order_is_decided_in_this_method": false}, "notes_on_the_results": {"notes": ["HSE06 with spin–orbit coupling isn't set up here for magnets. The change that the coupling makes in r²SCAN would leave a gap of 4.52 eV, but what it does to this partly filled shell there needn't hold in HSE06.", "The remaining notes are on the crystal's structure and ground state.", "The magnetic order is undecided, since the states that were compared may fill their orbitals differently.", "A run with spin–orbit coupling can settle in several states, so it was started both afresh and from the saved density of a run without the coupling. The start from the density gives the values with the coupling, since it ended 22 meV per Yb atom below the fresh start, which had a gap of 0.68 eV. These starts can't rule out a still lower state. Each run that read the density was on the DFT code, and its time includes a repeat of the run that saved it."]}, "run_times": {"this_property": ["HSE06 single point with band energies (22 atoms, 24 k-points, bands at 4 k-points, spin-polarised): 12 min on 16 vCPUs (AMD EPYC)."]}}